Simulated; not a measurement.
{"formula": "CaCrO4", "space_group": "I4_1/amd", "property": "point defect", "of": {"defect": "Ca vacancy"}, "method": {"name": "HSE06 supercell at one k-point, with the atoms held where r²SCAN left them after a search in PBEsol, and corrected for its size", "program": "VASP 6.6.1, with our DFT code for the band gap and the permittivities, and pydefect 0.10.1 for the correction", "known_error": "This sort of defect wasn't checked systematically, but donors' levels deeper than 0.1 eV were 0.3 eV from measured ones on average, and anion vacancies' 0.5 eV; it binds localised holes less deeply than our study in r²SCAN, by up to 2 eV in the widest gaps."}, "notes": ["Charges from +2 to −2 were calculated, in a supercell of 48 atoms whose images lie 9.6 Å apart. There, at one mean-value k-point, away from Γ, VASP relaxed 35 defect structures with PBEsol, and then, with r²SCAN, the best at each charge that the defect held. A relaxation stops, often at its first step in the second functional, once it is predicted to gain under 4 meV more in the first or 8 meV in the second, and that gain is counted. One that runs out of steps may have up to 50 meV left. The size correction (after Kumagai and Oba) uses a static permittivity of 7.0 to 9.9 by axis.", "VASP then ran HSE06 on six of the defect's structures and on the perfect cell, with the atoms held. Those are the states that were stable in r²SCAN or might become so, and the hybrid hasn't tested any other charge. The valence-band top is the perfect cell's highest level, moved by r²SCAN's step from its k-point to the true top, and the gap of 3.7 eV is HSE06's by our DFT code.", "The remaining notes are on the crystal's structure and ground state.", "In a chromate or an alkali metal's vanadate, the gap in r²SCAN can be too wide, as four were by 15 to 23% in our tests."], "caution": "Some of these results are doubtful; see the notes after them.", "values": {"stable_charges": null, "transition_levels": null}, "structure": {"origin_choice": 2, "cell": {"a": 7.23, "c": 6.254}, "sites": [["Ca", "4a", 0, 0.75, 0.125], ["Cr", "4b", 0, 0.25, 0.375], ["O", "16h", 0, 0.0702, 0.2154]], "relaxed_in": "r²SCAN", "starting_structure": "a measured one from the Crystallography Open Database"}, "ground_state": {"method": "r²SCAN", "program": "our DFT code", "energy_above_hull_meV_per_atom": 0, "magnetic_order": "none"}, "notes_on_the_results": {"notes": ["Its levels in HSE06 aren't settled, since not every run finished soundly.", "Counting from the valence-band top, the study from r²SCAN's energies, in the same gap, has (+2/+1) at 0.22 eV; (+1/−1) unsettled at 1.30 eV; (−1/−2) at 1.96 eV. That study's energy at a charge of −1 isn't plain r²SCAN's, whose self-interaction tends to spread a carrier. The trapped hole's energy is taken from its orbital, as calculated in the same structure without that carrier. Not all of that study's levels are settled.", "These further numbers aren't settled. By HSE06's own states, at +2, +1, 0, −1 and −2, (+2/+1) lies 0.49 eV above the valence-band top, (+1/0) lies 1.61 eV above the valence-band top, the metastable (−1/−2) lies 1.63 eV above the valence-band top and (0/−2) lies 1.68 eV above the valence-band top."]}, "run_times": {"this_property": ["Our DFT code, r²SCAN single point (12 atoms, 4×4×4 k-mesh): 8 s on 4 vCPUs (Intel Xeon Platinum 8488C).", "Our DFT code, HSE06 single point (12 atoms, 4×4×4 k-mesh): 18 s on 16 vCPUs (Intel Xeon).", "Our DFT code, r²SCAN single point with band energies (12 atoms, 5×5×5 k-mesh, bands at 4 k-points): 8 s on 4 vCPUs (Intel Xeon).", "Our DFT code, r²SCAN DFPT Γ-point phonons, permittivity and Born charges with their ground state (12 atoms, 5×5×5 k-mesh, further k-points of its own for the field's response): 21 s on 16 vCPUs (AMD EPYC).", "pydefect, finite-size charge corrections, 39 runs: 1 to 2 s each on 4 vCPUs, summing to 61 s.", "Its runs, timed or not, include those on the perfect crystal, and the semilocal search for the defect's structures."]}}